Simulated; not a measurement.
{"formula": "Sc6Mg2N", "space_group": "Fm-3m", "property": "electric field gradients and quadrupole couplings", "method": {"name": "r²SCAN", "program": "dft", "known_error": "In our tests on 74 crystals, 83 quadrupole couplings of various elements lay typically 10% from the measured ones, and within 25% four times in five, though small ones can be far off."}, "notes": ["The gradients are for atoms at rest. Vzz is the tensor's principal value of largest size. A coupling is the size of eQVzz/h, for the isotope's tabulated quadrupole moment Q (Stone, IAEA, INDC(NDS)-0833, 2021)."], "structure": {"cell": {"a": 9.136}, "sites": [["Sc", "24e", 0.2423, 0, 0], ["Mg", "8c", 0.25, 0.25, 0.25], ["N", "4a", 0, 0, 0]], "relaxed_in": "r²SCAN", "starting_structure": "a calculated one from the Alexandria database"}, "values": {"sites": {"Sc": {"Vzz_1e21_V_per_m2": -3.02, "asymmetry": 0.0, "Vzz_axis": "along ⟨100⟩ (towards a neighbouring N)", "isotope": "45Sc", "quadrupole_coupling_size_MHz": 16.1, "highest_NQR_line_MHz": 3.44}, "Mg": {"Vzz_1e21_V_per_m2": 0.0}, "N": {"Vzz_1e21_V_per_m2": 0.0}}}, "ground_state": {"method": "r²SCAN", "program": "dft", "energy_above_hull_meV_per_atom": 33, "magnetic_order": "none"}, "notes_on_the_results": {"notes": ["Among the atoms of Sc, Vzz lies along 3 different directions."]}, "run_times": {"this_property": ["r²SCAN single point with electric field gradients, 2 runs (9 atoms): 10 s (1,024 k-points) and 15 s (13×13×13 k-mesh) on 4 vCPUs (AMD EPYC)."]}}